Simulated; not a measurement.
{"formula": "Rb2TeI2Br4", "space_group": "I4/mmm", "property": "spin–orbit splittings at the band edges", "method": {"name": "r²SCAN with spin–orbit coupling", "program": "dft", "known_error": "In our tests on 11 semiconductors with no atom heavier than tellurium, r²SCAN's split-off energies were typically 5% under the measured ones (in Carrier and Wei, arXiv:cond-mat/0403409), while its gaps are usually too narrow, and its spin splittings have had only one test against measurement (Sakano et al., arXiv:1205.3005)."}, "notes": ["The bands, and so the gap, were made self-consistent with spin–orbit coupling, with no atom moved.", "The crystal has an inversion, which with time reversal keeps every level twofold, so no band's spins are split.", "Coordinates of k are in the reciprocal axes of the conventional cell.", "The remaining notes are on the crystal's structure and ground state.", "The gap of a halide in r²SCAN+rVV10 is typically 25 to 35% too narrow, by our tests."], "values": {"r²SCAN_gap_without_the_coupling_eV": 1.6, "r²SCAN_gap_with_the_coupling_eV": 1.5, "valence_top_at": "zone-boundary point k = (0, 0, 1)", "conduction_bottom_at": "zone-boundary point k = (0.5, 0, 0.5)", "valence_spin_splitting_meV": 0, "valence_spin_splitting_coefficient_α_eV_Å": 0, "conduction_spin_splitting_meV": 0, "conduction_spin_splitting_coefficient_α_eV_Å": 0}, "structure": {"cell": {"a": 7.723, "c": 11.23}, "sites": [["Rb", "4d", 0, 0.5, 0.25], ["Te", "2a", 0, 0, 0], ["I", "4e", 0, 0, 0.2608], ["Br", "8h", 0.2481, 0.2481, 0]], "relaxed_in": "r²SCAN+rVV10", "starting_structure": "a calculated one from the Alexandria database"}, "ground_state": {"method": "r²SCAN+rVV10", "program": "dft", "energy_above_hull_meV_per_atom": 11, "magnetic_order": "none"}, "notes_on_the_results": {"notes": ["Without the coupling, neither edge is a threefold level that lies clear of the other bands, so no split-off energy is given."]}, "run_times": {"this_property": ["r²SCAN single point, 2 runs (9 atoms): 8 s (3×3×3 k-mesh) and 13 s (5×5×5 k-mesh) on 4 vCPUs (Intel Xeon).", "r²SCAN single point with band energies, 2 runs (9 atoms, 3×3×3 k-mesh): 8 s (bands at 19 k-points) and 14 s (bands at 43 k-points) on 4 vCPUs (Intel Xeon).", "r²SCAN+SOC single point with band energies (9 atoms, 3×3×3 k-mesh, with a search for the band edges over many further k-points): 15 s on 16 vCPUs (Intel Xeon).", "Together these used 6.9 vCPU-minutes."]}}